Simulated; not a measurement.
{"material": "amorphous Fe₆₅B₂₆Cr₉", "nominal_atomic_percent": {"B": 26.0, "Cr": 9.0, "Fe": 65.0}, "how_its_cells_were_made": "The learned potential PET-OMat-S 1.0 cooled 4 melts of about 100 atoms (starting temperature 2500 to 2900 K) at 68 to 79 K/ps, with its pressure corrected to DFT's, to 45% of their starting temperature, and then to 300 K in a few ps. VASP, in r²SCAN at one k-point, with collinear spin from a ferromagnetic start, then relaxed each glass's atoms and volume at 0 K. So fast a quench leaves more disorder than a real glass has, and the composition may really crystallise or unmix.", "cell": "Number 3 of 4. One cell's values scatter about the glass's.", "atoms_in_the_cell": {"B": 26, "Cr": 9, "Fe": 65}, "structure": {"method": "A learned potential's quench, relaxed in r²SCAN by VASP.", "cubic_cell_side_angstrom": 10.06, "positions_angstrom": {"B": [[0.1, 10.01, 6.0], [8.36, 7.3, 5.32], [4.71, 2.4, 9.11], [1.53, 7.52, 6.27], [4.05, 5.65, 7.55], [1.69, 4.34, 1.4], [4.83, 6.51, 3.68], [2.74, 9.41, 8.44], [5.96, 3.4, 8.11], [2.91, 9.27, 3.86], [7.86, 5.06, 2.97], [1.05, 7.0, 3.46], [4.61, 1.89, 5.77], [7.36, 8.55, 2.45], [0.3, 5.43, 3.53], [6.42, 5.96, 0.26], [9.92, 6.67, 9.84], [9.2, 5.54, 8.64], [8.2, 1.27, 3.6], [2.02, 3.45, 6.66], [3.61, 4.43, 1.44], [7.63, 9.79, 1.09], [9.6, 8.36, 9.01], [6.28, 9.58, 6.38], [8.63, 3.48, 0.45], [0.43, 8.25, 2.22]], "Cr": [[6.22, 8.23, 0.61], [8.39, 9.53, 4.85], [0.34, 4.48, 9.83], [9.63, 3.92, 2.35], [4.87, 4.6, 9.55], [6.62, 6.62, 2.39], [3.94, 0.39, 2.27], [2.58, 7.87, 2.18], [2.9, 0.9, 9.9]], "Fe": [[1.38, 8.34, 10.02], [0.97, 1.74, 6.2], [9.18, 2.17, 8.88], [8.46, 5.63, 0.94], [7.83, 7.09, 8.95], [6.67, 1.17, 5.17], [2.85, 3.31, 10.03], [8.88, 7.11, 3.33], [2.59, 6.02, 0.21], [4.94, 4.39, 3.12], [0.83, 8.89, 4.32], [3.79, 8.55, 0.19], [4.81, 7.62, 6.13], [2.58, 2.78, 2.57], [4.87, 9.27, 8.05], [6.84, 2.34, 9.64], [8.77, 4.6, 4.76], [7.15, 3.05, 3.45], [7.54, 4.53, 9.0], [8.39, 5.81, 6.81], [7.78, 3.09, 7.09], [6.06, 5.36, 7.24], [3.23, 1.25, 7.21], [6.73, 5.85, 4.8], [2.27, 5.51, 6.18], [9.11, 9.74, 2.65], [1.42, 2.43, 8.44], [1.53, 0.11, 2.07], [10.05, 4.11, 7.15], [0.75, 2.27, 0.88], [0.67, 6.21, 1.61], [3.3, 3.33, 4.97], [2.52, 5.33, 3.24], [4.81, 8.41, 2.99], [4.08, 3.53, 7.26], [4.56, 6.34, 1.42], [4.4, 5.38, 5.33], [6.76, 4.13, 1.36], [0.97, 3.76, 4.71], [4.55, 9.91, 5.09], [5.54, 0.45, 0.1], [2.48, 1.13, 4.4], [8.19, 1.73, 1.51], [2.92, 7.39, 4.67], [8.84, 8.01, 0.94], [5.79, 1.37, 7.44], [5.96, 3.52, 5.57], [8.93, 2.26, 5.24], [5.15, 6.97, 8.83], [7.08, 7.85, 6.88], [0.26, 1.63, 3.41], [2.3, 9.38, 6.29], [6.55, 8.25, 4.48], [0.72, 10.03, 8.12], [2.3, 4.73, 8.31], [0.23, 6.39, 5.31], [0.68, 6.63, 7.98], [2.91, 7.43, 7.91], [9.79, 0.09, 0.37], [4.88, 2.03, 3.72], [8.37, 0.64, 7.02], [9.51, 8.28, 6.83], [4.87, 2.54, 1.31], [6.46, 0.39, 2.75], [7.76, 9.6, 8.99]]}}, "density": {"method": "The volume that VASP's r²SCAN gave after the learned potential's quench.", "known_error": "Against 31 measured amorphous metals it was 3% high on average, and its root-mean-square error in a change was 9%.", "g_per_cm3": 7.14}}